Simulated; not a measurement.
{"formula": "CrNi14Si", "space_group": "P4/mmm", "property": "magnetocrystalline anisotropy and orbital moments", "method": {"name": "r²SCAN with spin–orbit coupling, in the projected form, by second variation, summed by tetrahedra", "program": "dft", "known_error": "On 20 ferromagnetic metals in our tests, given their measured structures and orders, it had the measured easy direction for 16 and the anisotropy constant within a factor of two for 10, but another order can reverse its sign. r²SCAN has no unique form for spins that can tilt. On 60 random magnets with small cells, in the DFT code but with smearing, older PAW data and coarser k-meshes, the spin–orbit part in its multicollinear form, which we trust less, differed from the projected form's by a median of 21%, and had the other sign for 6. In the projected form, second variation came within 10% of self-consistent runs for 56 of the 58 of those that had both."}, "notes": ["The anisotropy is for 0 K, and includes the dipolar energy. We haven't tested the orbital moments against measurements.", "The remaining notes are on the crystal's structure and ground state.", "r²SCAN puts the magnetic metals Cr, Fe and Co too low in energy beside many of their compounds, so one that has been made can seem unstable, most of all where that element is among its competing phases.", "r²SCAN can give a metal moments that are too large, or that the real one lacks, and can choose the wrong order."], "caution": "Some of these results are doubtful; see the notes after them.", "values": {"anisotropy_constant_MJ_per_m3": 0.071, "anisotropy_energy_meV_per_magnetic_atom": 0.0058, "easy_axis": "c", "direction_is_clear_of_the_k_point_error": false, "spin_magnetisation_T": 0.34, "orbital_moments_μB": {"spins along c": {"Cr": 0.003, "Ni1": 0.064, "Ni2": 0.059, "Ni3": 0.043, "Ni4": 0.022, "Ni5": 0.036}, "spins along a": {"Cr": 0.006, "Ni1": 0.076, "Ni2": 0.058, "Ni3": 0.047, "Ni4": 0.023, "Ni5": 0.033}}}, "structure": {"cell": {"a": 4.939, "c": 6.98}, "sites": [["Cr", "1a", 0, 0, 0], ["Ni", "1b", 0, 0, 0.5], ["Ni", "1d", 0.5, 0.5, 0.5], ["Ni", "2e", 0, 0.5, 0.5], ["Ni", "2f", 0, 0.5, 0], ["Ni", "8r", 0.252, 0.252, 0.2512], ["Si", "1c", 0.5, 0.5, 0]], "relaxed_in": "r²SCAN", "starting_structure": "a calculated one from the Alexandria database"}, "ground_state": {"method": "r²SCAN", "program": "dft", "energy_above_hull_meV_per_atom": 32, "magnetic_order": "ferrimagnetic"}, "notes_on_the_results": {"notes": ["In the calculated order, spins are parallel out to 2.46 Å, and opposed in all of the Cr–Ni5 pairs at 2.48 Å and in none of the Ni5–Ni5 pairs at 2.49 Å. That leaves out the Ni atoms with smaller moments. An element's sites are numbered as they come in the structure. The real crystal's pattern can be another.", "Spin–orbit coupling is added to the collinear state by second variation. In r²SCAN the spin moments within atomic spheres are Cr −2.60, Ni1 0.94, Ni2 0.86, Ni3 0.74, Ni4 0.35, Ni5 0.55 μB. The magnetic atoms are taken to be those of Cr, Ni1, Ni2, Ni3 and Ni5.", "The easy axis comes out as c. Spins at right angles to it, along a, cost 0.0058 meV per magnetic atom more, so K = 0.071 MJ/m³, to within about 0.042 from the k-points and how they are summed. K is too near its error, so which direction is easier isn't settled.", "In meV per magnetic atom, the energy along a less that along c is made of +0.0080 from spin–orbit coupling in second variation with smearing, +0.0027 from removing the smearing and −0.0049 from the dipolar fields between the atoms (without a sample's shape). Half the change in each element's spin–orbit energy is Cr −0.0032, Ni +0.0102, Si +0.0005. That splits what two elements cause together equally between them, and would add up to the first part if second order were exact.", "Orbital moments are means over a site's atoms, projected on orthogonalised (Löwdin) atomic orbitals, in second variation, and positive where parallel to the atom's spin.", "The anisotropy field 2|K|/M would be 0.53 T and the hardness 0.89, but no field, magnetic hardness or energy product is given as a value, since K's sign isn't settled.", "The dipolar part is summed over the spin density of the run without spin–orbit coupling. It leaves out each atom's field on itself, taking an atom to be all the points that lie nearest to it.", "In its projected form, r²SCAN sees the spin density only along the direction that is being tested, so a tilt of the spins away from that direction has no exchange field.", "By the DFT code's own check, the state without spin–orbit coupling may be unstable. No lower one was sought, and it could have another anisotropy.", "The finest k-mesh has 1,728 points. The directions' energies are summed on it by tetrahedra, which have no smearing but converge more slowly with the k-mesh. The density, the spin and orbital moments and the elements' shares have a Gaussian smearing of 0.1 eV. The PAW data and the cutoff, of 528 eV, are the defaults of the DFT code."]}, "run_times": {"this_property": ["r²SCAN single point (16 atoms, 216 k-points, spin-polarised): 54 s on 4 vCPUs (Intel Xeon).", "NumPy and SciPy, dipolar sum over the spin density: 14 s on 4 vCPUs (Intel Xeon).", "r²SCAN single point with force-theorem magnetic anisotropy, continued from the converged state (16 atoms, 216 k-points, 1,728-point k-mesh for the non-self-consistent bands, spin-polarised): 16 min on 4 vCPUs (Intel Xeon).", "Together these used 70 vCPU-minutes."]}}